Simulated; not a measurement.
{"formula": "La4V5Si4O22", "space_group": "C2/m", "property": "surface energy and work function", "of": {"face": "(0 0 1)", "terminations": ["half a plane of O, with 2 O at 0.62 Å and 2 La at 1.38 Å beneath it as cut", "half a plane of O, with 2 O at 1.26 Å and 4 V at 1.42 Å beneath it as cut"]}, "method": {"name": "r²SCAN on a slab", "program": "dft", "known_error": "In our r²SCAN tests on four faces of Fe and Ni, work functions were 0.25 to 1.0 eV too low, and Fe's mean surface energy matched measurement; other magnets' are untested."}, "notes": ["The slab was started in the crystal's magnetic order, and no other was tried at the face.", "The surface stress is rough: in our test on one face of a metal, it went from 0.8 to 1.9 N/m with the mesh and the thickness.", "The moments are sizes, for each element's outermost atoms, however deep those lie. Each is within a sphere whose radius is about 0.4 of its atom's shortest bond, so a change in that bond at the face changes the value by that alone.", "The cut leaves half of one plane on each side, and a face that ends in a whole plane can have very different values.", "The cut breaks 10.6 La–O (2.43 to 2.78 Å) and 10.6 V–O (1.99 to 2.04 Å) bonds per nm², for the two new faces together.", "The slab's two sides differ, so its energy and stress are their means, and any pair of numbers is in the order of the terminations.", "The slab's atoms weren't shaken in DFT, so any distortion that orders the orbitals at the face may have been missed. In our tests with a U on six faces whose ions have a choice of orbitals, shaking lowered two surface energies, by 12 and 23%.", "The slab is bare and stoichiometric. A learned potential (PET-OMat) chose its cut and starting positions, from which r²SCAN relaxed it, with its middle held. A reconstruction may have been missed, and no other thickness was tried.", "The remaining notes are on the crystal's structure and ground state.", "Without a U, r²SCAN can turn an insulating oxide or halide with moments into a metal.", "r²SCAN can give a metal moments that are too large, or that the real one lacks, and can choose the wrong order."], "caution": "Some of these results are doubtful; see the notes after them.", "values": {"mean_surface_energy_J_per_m2": 1.45, "work_function_eV": [5.78, 4.23], "mean_tensile_surface_stress_averaged_over_directions_N_per_m": 0.0, "outer_atoms_move_out_from_slab_middle_A": [{"O": -0.39}, {"O": -0.13}], "moment_within_spheres_of_topmost_atoms_μB": [{"V": 1.39}, {"V": {"least": 1.13, "greatest": 1.47}}], "their_moment_within_spheres_in_the_crystal_μB": [{"V": 1.52}, {"V": 1.36}]}, "structure": {"cell": {"a": 13.492, "b": 5.606, "c": 11.154, "beta": 100.53}, "sites": [["La", "4i", 0.1425, 0, 0.2586], ["La", "4i", 0.4283, 0, 0.2518], ["V", "2a", 0, 0, 0], ["V", "2b", 0, 0.5, 0], ["V", "2c", 0, 0, 0.5], ["V", "4e", 0.25, 0.25, 0], ["Si", "4i", 0.2043, 0, 0.731], ["Si", "4i", 0.3615, 0, 0.543], ["O", "4i", 0.0903, 0, 0.6589], ["O", "4i", 0.1504, 0, 0.0116], ["O", "4i", 0.285, 0, 0.6405], ["O", "4i", 0.3096, 0, 0.4033], ["O", "4i", 0.3542, 0, 0.0172], ["O", "8j", 0.0207, 0.2516, 0.1292], ["O", "8j", 0.0695, 0.2633, 0.4156], ["O", "8j", 0.225, 0.2387, 0.8138]], "relaxed_in": "r²SCAN", "starting_structure": "a calculated one from the Materials Project", "slab": {"atoms": 35, "thickness_A": 11.0, "surface_cell": {"a": 5.61, "b": 7.3, "gamma": 112.6}}}, "ground_state": {"method": "r²SCAN", "program": "dft", "energy_above_hull_meV_per_atom": 0, "magnetic_order": "ferrimagnetic", "kind_of_order_is_decided_in_this_method": false}, "notes_on_the_results": {"notes": ["In r²SCAN+U (U = 1 eV on V) the crystal has a gap of 0.37 eV. Here it's relaxed and cut without the U, which our slabs keep only for closed shells, or for magnets with a clear gap. The slab's d or f electrons may still have settled in other orbitals than the crystal's, which isn't checked directly.", "The remaining notes are on the crystal's structure and ground state.", "The magnetic order is undecided, since the lowest states are too close to rank with confidence."]}, "run_times": {"this_property": ["The learned potential PET-OMat, first guess at the structure, which DFT may not use (35 atoms): 14 s on 4 vCPUs (AMD EPYC).", "The learned potential PET-OMat, screening and relaxations of candidate slabs, 5 runs: from 10 s (at most 96 atoms) to 14 min (at most 190 atoms, 8 faces) on 16 vCPUs (AMD EPYC), summing to 34 min.", "r²SCAN relaxation in a fixed cell, 2 runs (spin-polarised, cell with vacuum, 9 steps): 3.8 min (35 atoms, 35 k-points) and 7.1 min (70 atoms, 28 k-points) on 16 vCPUs (AMD EPYC).", "r²SCAN relaxation in a fixed cell (140 atoms, 12 k-points, spin-polarised, cell with vacuum, 9 steps): 8.6 min on 32 vCPUs (AMD EPYC).", "r²SCAN single point, 5 runs (spin-polarised): from 2.9 min (35 atoms, 500 k-points) to 17 min (35 atoms, 600 k-points) on 16 vCPUs (AMD EPYC), summing to 37 min.", "r²SCAN single point (140 atoms, 25 k-points, spin-polarised, cell with vacuum): 9.2 min on 32 vCPUs (AMD EPYC).", "Together these used 31 vCPU-hours.", "These runs were for 3 cuts of its faces together."]}}